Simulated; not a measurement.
{"formula": "AsSF", "space_group": "P2_1/m", "property": "point defect", "of": {"defect": "Se on As's site"}, "method": {"name": "r²SCAN+rVV10 supercell at one k-point, searched from several starting structures in PBEsol, corrected for its size, and set against HSE06's band edges", "program": "VASP 6.6.1, with our DFT code for the band edges and the permittivity, and pydefect 0.10.1 for the correction"}, "notes": ["Charges from +1 to −3 were calculated, in a supercell of 48 atoms whose images lie 10.4 Å apart. There, at one mean-value k-point, away from Γ, VASP relaxed 17 defect structures with PBEsol, and then, with r²SCAN+rVV10, the best at each charge that the defect held. A relaxation stops, often at its first step in the second functional, once it is predicted to gain under 4 meV more in the first or 8 meV in the second, and that gain is counted. One that runs out of steps may have up to 50 meV left. The size correction (after Kumagai and Oba) uses a static permittivity of 3.9 to 9.7 by axis.", "Only the nearest neighbours are listed, so longer bonds may be left out.", "The remaining notes are on the crystal's structure and ground state.", "The gap in r²SCAN+rVV10 is typically 20 to 30% too narrow, by our tests."], "caution": "Some of these results are doubtful; see the notes after them.", "values": {"stable_charges": null, "transition_levels": null, "formation_energy_with_fermi_level_at_valence_band_top_eV": null, "formation_energy_with_fermi_level_in_mid_gap_eV": null}, "structure": {"cell": {"a": 4.668, "b": 3.266, "c": 8.117, "beta": 92.7}, "sites": [["As", "2e", 0.2366, 0.25, 0.1702], ["S", "2e", 0.764, 0.25, 0.6393], ["F", "2e", 0.6166, 0.25, 0.1407]], "relaxed_in": "r²SCAN+rVV10", "starting_structure": "a calculated one from the Alexandria database"}, "ground_state": {"method": "r²SCAN+rVV10", "program": "our DFT code", "energy_above_hull_meV_per_atom": 54, "magnetic_order": "none"}, "notes_on_the_results": {"notes": ["The band edges are HSE06's, by our DFT code, 3.4 eV apart. Aligned by the mean electrostatic potential, HSE06's valence-band top lies 0.31 eV below r²SCAN+rVV10's, and its conduction-band bottom 0.32 eV above r²SCAN+rVV10's, whose gap is 2.82 eV with the supercell's settings. Unless it is said below, a deep level stays put while those edges move, so its depth changes by that edge's shift.", "The defect's levels aren't settled, since at a charge of −3 the whole cell rearranged. Started from the same rearrangement, the perfect supercell gains nothing that matters in PBEsol, so the rearrangement is the defect's own, and reaches too far for this cell.", "The study goes on without counting those runs of the defect, so none of the numbers below is settled. That leaves no calculated state at a charge of −3, though one there may be stable. It may lie far lower, so any formation energy below may be far too high, and any charge beyond those that were calculated is a guess. As the Fermi level rises through the gap, the defect's charge goes from +1 to 0, then −1, then −2. (+1/0) lies 1.04 eV above the valence-band top and 2.41 eV below the conduction-band bottom. (0/−1) lies 1.39 eV above the valence-band top and 2.05 eV below the conduction-band bottom. (−1/−2) lies 3.25 eV above the valence-band top and 0.20 eV below the conduction-band bottom. A missing state could only deepen the donor level.", "At a charge of +1, it has 1 F at 1.81 Å and 2 S at 2.16 Å, where As had 1 F at 1.80 Å and 2 S at 2.25 Å. At a charge of 0, with one unpaired electron and 47% of the atoms' spin on one Se, it has 2 S at 2.16 to 2.38 Å, where As had 1 F at 1.80 Å and 2 S at 2.25 Å (of which 1 F is now 3.04 Å away), and lies 0.3 Å off the site, and one F atom has moved 1.3 Å away from the defect's site. At a charge of −1, it has 2 S at 2.24 Å and 1 F at 2.55 Å, where As had 1 F at 1.80 Å and 2 S at 2.25 Å, and lies 1.1 Å off the site, and one F atom has moved 1.2 Å away from the defect's site. At a charge of −2, with one unpaired electron and 78% of the atoms' spin on one Se and one S, it has 1 S at 2.21 Å and 1 F at 2.49 Å, where As had 1 F at 1.80 Å and 2 S at 2.25 Å (of which 1 S is now 2.71 Å away), and lies 0.9 Å off the site, and one F atom has moved 1.2 Å away from the defect's site.", "Formation energy, not settled: 1.23 eV with the Fermi level in mid-gap (0.51 eV at the valence-band top and −0.69 eV at the conduction-band bottom), under the conditions of growth that favour the defect most, with chemical potentials, counted from the elements at 0 K, of 0.00 eV for Se and −0.43 eV for As, in equilibrium with elemental S, elemental Se and solid As₂S₃ from the Materials Project. Where the energy is below zero, the defect would form until it had moved the Fermi level. These energies put the crystal 54 meV per atom above its competing phases of other formulas, so it is taken as level with them, which narrows the chemical potentials' range or fixes them.", "At a charge of 0 the defect can capture an electron from the conduction-band bottom, which frees 2.05 eV. Its luminescence isn't settled, since its levels aren't, so these numbers are only for information. The atoms then move, by 13.2 amu^½ Å in mass-weighted distance, and give 0.63 eV to phonons, so the emission peaks at 1.42 eV. Of that relaxation, 0.17 eV is the correction for the cell's size, mostly for the ions' polarisation beyond it. The motion and its forces are only those within the cell. By the forces that set off that motion, the phonons' mean energy is 25 meV, and so the Huang–Rhys factor is 25. That makes the band 0.30 eV wide at half its height in the cold, and 0.44 eV at 300 K. The two states' parabolas cross 0.79 eV up, which is the classical barrier to capture without light. Any error in HSE06's gap passes into these energies.", "At a charge of −3 at least one starting structure didn't settle, or rearranged the whole cell, and is left out. That near the conduction-band bottom, and at so high a charge, (−1/−2) may not lie in the gap at all, given the error of the correction for the cell's size.", "These further numbers aren't settled. A state at a charge of −3 isn't counted, since the whole cell rearranged. If it is counted, then by r²SCAN+rVV10's own states, at +1, 0, −1, −2 and −3, (−1/−3) lies 0.61 eV below the conduction-band bottom.", "The remaining notes are on the crystal's structure and ground state.", "The crystal's relaxation began in space group P-1 with 6 atoms in the primitive cell, and ended within 0.03 Å of the higher symmetry of space group P2_1/m.", "Started from a learned potential's guess instead, DFT relaxes the crystal into another form, with space group C2/m and 20.57 Å³ per atom, which is 5 meV per atom lower."], "on_the_method": {"known_error": "Twenty donors' levels were 0.15 eV from measured ones on average, but the seven deeper than 0.1 eV were 0.4 off and the worst 1.4; formation energies were 0.5 eV off for Schottky and Frenkel pairs, nearly all in halides, and a like calculation of neutral oxygen vacancies was 0.8 eV off."}}, "run_times": {"this_property": ["Our DFT code, r²SCAN single point, 2 runs (6 atoms): 9 s (80 k-points) and 17 s (324 k-points) on 4 vCPUs (AMD EPYC).", "Our DFT code, r²SCAN single point with band energies, 3 runs (6 atoms, 80 k-points): from 10 s (bands at 75 k-points) to 12 s (bands at 60 k-points) on 4 vCPUs (AMD EPYC), summing to 33 s.", "Our DFT code, HSE06 single point with band energies (6 atoms, 80 k-points, bands at 6 k-points): 47 s on 16 vCPUs (AMD EPYC).", "Our DFT code, r²SCAN single point with band energies (6 atoms, 144 k-points, bands at 4 k-points): 13 s on 4 vCPUs (Intel Xeon).", "Our DFT code, r²SCAN DFPT Γ-point phonons, permittivity and Born charges with their ground state (6 atoms, 120 k-points, further k-points of its own for the field's response): 19 s on 16 vCPUs (AMD EPYC).", "pydefect, finite-size charge corrections, 20 runs: 1 to 2 s each on 4 vCPUs (AMD EPYC), summing to 35 s.", "Its runs, timed or not, include those on the perfect crystal, and any on an element, but not those behind its hull of competing phases."]}}